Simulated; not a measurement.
{"formula": "Ba3Bi2TeO9", "space_group": "P-3c1", "property": "the gap's shift by zero-point motion and by warming, and its slope", "method": {"name": "the gap with temperature, starting from the crystal as relaxed in r²SCAN", "program": "VASP 6.6.1; our DFT code; the learned potential PET-OMAD; the learned potential PET-MAD", "settings": {"functional": "r2SCAN"}, "run_in": "r²SCAN", "in_general": "Second-order perturbation theory (Allen, Heine and Cardona, non-adiabatic) shifts the ground state's band edges by PBEsol's or r²SCAN's harmonic phonons, corrected for long polar waves. Thermal expansion comes from a learned potential, which relaxes the crystal itself, and its effect from the ground state's method. Anharmonicity, spin–orbit coupling and excitons are omitted. PBE's zero-point shifts mostly lie within 25% of measured ones (Miglio and others, 2020), and slopes are usually too gentle. A run that names no functional takes r²SCAN where the tool allows that for the crystal, and otherwise PBEsol. In our tests on 15 crystals, r²SCAN's zero-point shifts were 40% over measured ones at the median. PBEsol's shifts are ABINIT's or Quantum ESPRESSO 7.5's, with our own pseudopotentials. r²SCAN's are VASP's, from displaced supercells. Our scripts join the sums and work out α, the expansion, supercells' force constants and, outside ABINIT, the longest waves."}, "values": {"zero-point_shift_of_the_gap_with_r²SCAN's_phonons_in_meV": null, "shift_of_the_gap_at_300_K_from_the_static_crystal's_with_r²SCAN's_phonons_in_meV": null, "change_of_the_gap_with_temperature_near_300_K_with_r²SCAN's_phonons_in_meV/K": null, "change_of_the_gap_with_temperature_near_300_K_at_a_fixed_lattice_with_r²SCAN's_phonons_in_meV/K": null, "zero-point_shift_of_the_gap_at_a_fixed_lattice_with_r²SCAN's_phonons_in_meV": null, "shift_of_the_gap_at_300_K_at_a_fixed_lattice_with_r²SCAN's_phonons_in_meV": null, "band_gap_at_300_K_with_r²SCAN's_phonons_in_eV": null, "Fröhlich_coupling_α_of_the_more_strongly_coupled_carrier_with_r²SCAN's_phonons": null}, "structure": {"cell": {"a": 6.212, "c": 14.819}, "sites": [["Ba", "2a", 0, 0, 0.25], ["Ba", "4d", "1/3", "2/3", 0.081], ["Bi", "4d", "1/3", "2/3", 0.3324], ["Te", "2b", 0, 0, 0], ["O", "6f", 0.4459, 0, 0.25], ["O", "12g", 0.0759, 0.2857, 0.9248]], "relaxed_in": "r²SCAN", "starting_structure": "a measured one from the Crystallography Open Database"}, "notes_on_the_results": {"notes": ["The gap with temperature, by the non-adiabatic theory of Allen, Heine and Cardona in VASP, with r²SCAN's electrons and harmonic phonons in the ground state's own cell: no result. In r²SCAN it has a phonon of next to no energy at Γ, so there are no harmonic vibrations to average over. So soft a mode depends on the functional and the meshes, and needn't mean that the crystal distorts."]}, "run_times": {"this_calculation": ["Our DFT code, r²SCAN single point (30 atoms, 36 k-points): 12 s on 4 vCPUs (Intel Xeon).", "Our DFT code, r²SCAN DFPT permittivity and Born charges with their ground state (30 atoms, 36 k-points, further k-points of its own for the field's response): 38 s on 16 vCPUs (AMD EPYC).", "The learned potential PET-OMAD, relaxation, and quasi-harmonic phonons in supercells (30-atom unit cell): 7.2 min on 4 vCPUs (AMD EPYC).", "The learned potential PET-MAD, relaxation, and quasi-harmonic phonons in supercells (30-atom unit cell): 10 min on 4 vCPUs (AMD EPYC)."]}}